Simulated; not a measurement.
{"formula": "Y7Ag3", "space_group": "P6_3mc", "property": "magnetic ground state among collinear orders", "method": {"name": "r²SCAN", "program": "dft", "known_error": "On metals with no moment on V to Ni or in an f shell in our tests, it told rightly whether a magnet has a net moment or is an antiferromagnet in 4 of 7, gave moments to 7 of 18 that have no magnetic order, and made weak magnets' moments several times too large. Its competing phases and elements may have used any of our builds. Put on one zero, their energies agreed within 0.13 meV per atom in nine of ten, but about one magnetic run in fifty ended in another state."}, "notes": ["The moments are spins alone, and a site's is that within a sphere whose radius is about 0.4 of its atom's shortest bond.", "A label such as Y1 counts that element's sites, in the structure's order.", "r²SCAN can give a metal moments that are too large, or that the real one lacks, and can choose the wrong order."], "caution": "Some of these results are doubtful; see the notes after them.", "structure": {"cell": {"a": 10.147, "c": 6.456}, "sites": [["Y", "2b", "1/3", "2/3", 0], ["Y", "6c", 0.1264, 0.8736, 0.1673], ["Y", "6c", 0.4616, 0.5384, 0.4672], ["Ag", "6c", 0.1921, 0.8079, 0.7383]], "relaxed_in": "r²SCAN", "starting_structure": "a calculated one from the Alexandria database"}, "values": {"magnetic_order": "ferromagnetic", "kind_of_order_is_decided_in_this_method": true, "net_moment_μB_per_formula_unit": 2.21, "magnetisation_T": 0.09, "site_moments_μB": {"Y1": 0.26, "Y2": 0.09, "Y3": 0.08}, "spin_polarisation_at_fermi_level_percent": -19, "list_of_orders": [{"order": "parallel spins", "energy_meV_per_magnetic_atom": 0}, {"order": "spins opposed in none of the Y1–Y1 pairs at 6.46 Å and 1/3 at 6.69 Å", "energy_meV_per_magnetic_atom": 56}, {"order": "spins opposed in none of the Y1–Y1 pairs at 6.46 Å and 2/3 at 6.69 Å", "energy_meV_per_magnetic_atom": 93}, {"order": "spins opposed in all of the Y1–Y1 pairs at 6.46 Å", "energy_meV_per_magnetic_atom": 115}]}, "ground_state": {"method": "r²SCAN", "program": "dft", "energy_above_hull_meV_per_atom": 44}, "notes_on_the_results": {"notes": ["By their coarse meshes of k-points, the list's energies can be several meV off.", "The polarisation is averaged over about 0.1 eV, and is negative since it favours the minority spin.", "This is the lowest state found from six collinear starts. The list's distances and energies, per magnetic atom, are from rougher runs with fewer k-points, on the structure relaxed from parallel spins. With the two compared states relaxed and with the full k-points, the best other state lies 50 meV per magnetic atom higher. Most of the moment lies outside the spheres of the atoms that count as magnetic, so these energies aren't couplings between those atoms' spins. The list leaves out further states, from +135 up. The atoms that count as magnetic here are 1/7 of the Y."]}}